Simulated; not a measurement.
{"formula": "FePt2Al4", "space_group": "R-3m", "property": "plasma frequency and Fermi velocity", "method": {"name": "r²SCAN", "program": "The DFT code and BoltzTraP2 26.3.1", "known_error": "In our tests on 28 metals, its plasma frequencies missed the measured ones by 13% in the median and were mostly too high, most of all in the magnets Fe and FeSn, at 1.7 and 2.6 times the measured."}, "notes": ["BoltzTraP2 interpolated the bands from 732 irreducible k-points. The sums over the Fermi surface are at 300 K, without spin–orbit coupling, averaged over magnetic domains. The plasma frequency is Drude's, unscreened. All electrons are taken to have one mean free path λ, which isn't calculated. Correlations that make electrons heavier are left out.", "These are the figures of the magnetic order that is given, and can change much with that order.", "The remaining notes are on the crystal's structure and ground state.", "r²SCAN puts the magnetic metals Cr, Fe and Co too low in energy beside many of their compounds, so one that has been made can seem unstable, most of all where that element is among its competing phases.", "A non-collinear magnetic order, of which none was calculated, may be lower.", "r²SCAN can give a metal moments that are too large, or that the real one lacks, and can choose the wrong order."], "caution": "The crystal's structure or ground state is in some doubt; see the notes after the results.", "values": {"plasma_frequency_eV": 3.68, "rms_fermi_velocity_1e5_m_per_s": 6.02, "resistivity_times_mean_free_path_1e-16_ohm_m2": 23.7, "lowest_plasma_frequency_eV": 2.91, "highest_plasma_frequency_eV": 4.01, "resistivity_times_mean_free_path_along_best_axis_1e-16_ohm_m2": 19.7, "resistivity_times_mean_free_path_along_worst_axis_1e-16_ohm_m2": 39.3}, "structure": {"cell": {"a": 4.213, "c": 20.427}, "sites": [["Fe", "3a", 0, 0, 0], ["Pt", "6c", 0, 0, 0.252], ["Al", "6c", 0, 0, 0.1284], ["Al", "6c", 0, 0, 0.3795]], "relaxed_in": "r²SCAN", "starting_structure": "a guess, made by putting other elements into another crystal's structure, and relaxing or resizing it with learned potentials"}, "ground_state": {"method": "r²SCAN", "program": "dft", "energy_above_hull_meV_per_atom": 3, "magnetic_order": "antiferromagnetic"}, "notes_on_the_results": {"notes": ["The plasma frequency is 4.01 eV in the ab plane and 2.91 along c, with a root mean square of 3.68. On their own k-mesh, these sums have 0.21 states per eV and atom at the Fermi level.", "The resistivity times λ is 19.7 × 10⁻¹⁶ Ω m² in the ab plane and 39.3 along c, with a harmonic mean of 23.7.", "The remaining notes are on the crystal's structure and ground state.", "In its magnetic order, a distortion strains the crystal by up to 2.2% and shifts atoms by up to 0.07 Å, which is averaged out in the structure that is given."]}, "run_times": {"this_property": ["r²SCAN single point with band energies, 6 runs (14 atoms, 800 k-points, spin-polarised): from 64 s (bands at 366 k-points) to 81 s (bands at 275 k-points) on 16 vCPUs (AMD EPYC), summing to 7.1 min.", "BoltzTraP2, band interpolation and Boltzmann transport, 3 runs (14 atoms, 12 bands): from 6 s (104 irreducible k-points) to 11 s (732 irreducible k-points) on 4 vCPUs (Intel Xeon), summing to 25 s.", "Together these used 1.9 vCPU-hours."]}}